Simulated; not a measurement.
{"formula": "CaZr(PO4)2", "space_group": "C2/m", "property": "effective masses", "method": {"name": "r²SCAN without spin–orbit coupling or phonons, as the bare bands' conductivity masses, averaged over each edge's carriers at 300 K", "program": "The DFT code and BoltzTraP2 26.3.1", "known_error": "We have no test on bands as narrow as its holes', whose masses depend strongly on the functional, and whose real carriers often hop as small polarons, while in our tests the electrons' masses of 12 semiconductors were 8% off HSE06's."}, "notes": ["A carrier's mass is the harmonic mean over directions.", "The distance to the next band is the least at one k-point, among the states within 0.1 eV of the edge.", "Values are capped at 50 mₑ. A heavier mass is only rough, and the interpolation's noise can make it far too light.", "Coordinates of k are in the reciprocal axes of the conventional cell.", "The remaining notes are on the crystal's structure and ground state.", "The gap in r²SCAN is typically 20 to 30% too narrow, by our tests."], "caution": "The crystal's structure or ground state is in some doubt; see the notes after the results.", "structure": {"cell": {"a": 8.202, "b": 5.353, "c": 7.196, "beta": 90.29}, "sites": [["Ca", "2a", 0, 0, 0], ["Zr", "2c", 0, 0, 0.5], ["P", "4i", 0.3578, 0, 0.7379], ["O", "4i", 0.2404, 0, 0.5706], ["O", "4i", 0.2755, 0, 0.923], ["O", "8j", 0.033, 0.2628, 0.2831]], "relaxed_in": "r²SCAN", "starting_structure": "a calculated one from the Open Quantum Materials Database"}, "values": {"electron_mass_mₑ": 2.0, "electron_masses_by_direction_mₑ": {"along b": 1.1, "at 15° from c": 2.9, "at 15° from the normal to the bc plane": 3.5}, "electron_density_of_states_mass_mₑ": 2.0, "effective_density_of_conduction_states_at_300_K_per_cm3": 7.3e+19, "conduction_bottom_at": "zone-boundary point k = (1, 0, 0)", "distance_to_the_next_conduction_band_eV": 0.46, "hole_mass_mₑ": 4.4, "hole_masses_by_direction_mₑ": {"along b": 1.7, "at 18° from c": 12, "at 18° from the normal to the bc plane": "over 50"}, "hole_density_of_states_mass_mₑ": 11, "effective_density_of_valence_states_at_300_K_per_cm3": 8.7e+20, "valence_top_at": "near k = (0.33, 0, −0.07)", "distance_to_the_next_valence_band_eV": 0.33}, "ground_state": {"method": "r²SCAN", "program": "dft", "energy_above_hull_meV_per_atom": 42, "magnetic_order": "none"}, "notes_on_the_results": {"notes": ["Holes, whose edge lies at a point near k = (0.33, 0, −0.07): 1.73 mₑ along b, 11.7 at 18° from c and 54 at 18° from the normal to the bc plane, with a harmonic mean of 4.40. Their density-of-states mass, with all bands and valleys, is 10.7 mₑ. At the edge's own wavevector, the next band lies 0.51 eV lower. Among the states within 0.1 eV of the edge, that vertical distance falls to about 0.33 eV.", "The remaining notes are on the crystal's structure and ground state.", "The crystal lies 42 meV per atom above another structure of this formula, one from the Materials Project in space group Pnma."]}, "run_times": {"this_property": ["r²SCAN single point with band energies, 2 runs (12 atoms, 60 k-points): 5 s (bands at 1 k-point) and 12 s (bands at 101 k-points) on 4 vCPUs (AMD EPYC).", "r²SCAN single point with band energies, 4 runs (12 atoms, 60 k-points): from 12 s (bands at 320 k-points) to 14 s (bands at 290 k-points) on 16 vCPUs (AMD EPYC), summing to 52 s.", "BoltzTraP2, band interpolation and Boltzmann transport (12 atoms, 4 bands, 611 irreducible k-points): 8 s on 4 vCPUs (AMD EPYC).", "Together these used 16 vCPU-minutes."]}}